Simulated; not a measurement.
{"formula": "Cs3Ca2Br4Cl3", "space_group": "Immm", "property": "orbital make-up of the electronic states", "method": {"name": "r²SCAN+rVV10, with Löwdin's projections of the states", "program": "our DFT code", "known_error": "In our tests on 61 crystals, our DFT code and VASP agreed within 0.05 eV on a centre and 1 point on a share nine times in ten, but another choice of orbitals often changes a share by 10 to 60% of itself, and typically moves a centre by 0.1 eV, or by 0.3 for an early metal's d and 0.7 for a metal's p."}, "notes": ["Our DFT code projects the states on free atoms' orbitals, made orthogonal by Löwdin's method, and our own script averages over energy, so counts and shares are approximate.", "A shell's centre is the mean energy of the middle 80% of its filled states, over all its element's atoms, and its marks are the means around their 10% and 90% points. Its count includes its share of the bonds, so a formally empty shell has one too.", "Energies are from the valence-band top, and states are counted down to −17 eV. A shell may have gaps between its marks, so its centre is a mean and needn't be a level. Weight in a distant band can pull a mark far out, and the centre too.", "The shares of the highest filled and the lowest empty state are means over any states that are degenerate with them. Those within 0.3 eV can differ, since a flatter band nearby can outweigh that state.", "The empty d shell of Ca is projected on for the shares, and not for the counts.", "The empty d shell of Cs isn't projected on, so the other atoms' shares take in part of that weight.", "The d shell of Ca is wide enough to take in part of the neighbours' states, so its weight in the filled states can be too high.", "These states are calculated without spin–orbit coupling, which would split Br 4p and Cs 5p.", "The remaining notes are on the crystal's structure and ground state.", "The gap of a halide in r²SCAN+rVV10 is typically 25 to 35% too narrow, by our tests."], "caution": "Some of these results are doubtful; see the notes after them.", "values": {"filled_shells": {"Cs 5p": {"electrons_per_atom": 6.0, "centre_eV": -6.28, "lower_mark_eV": -6.4, "upper_mark_eV": -6.2}, "Br 4p": {"electrons_per_atom": 5.8, "centre_eV": -0.71, "lower_mark_eV": -1.8, "upper_mark_eV": -0.1}, "Cl 3p": {"electrons_per_atom": 5.8, "centre_eV": -1.38, "lower_mark_eV": -2.2, "upper_mark_eV": -0.5}}, "shares_within_0.3_eV_of_the_valence_band_top_percent": {"Br 4p": 88, "Cl 3p": 9, "Ca 3d": 1, "the rest": 2}, "shares_within_0.3_eV_of_the_conduction_band_bottom_percent": {"Ca 3d": 34, "Br 4p": 1, "the rest": 64}, "shares_of_the_highest_filled_state_percent": {"Br 4p": 88, "Cl 3p": 12, "the rest": 1}, "shares_of_the_lowest_empty_state_percent": {"Ca 3d": 1, "the rest": 99}}, "structure": {"cell": {"a": 5.362, "b": 5.638, "c": 28.581}, "sites": [["Cs", "2a", 0, 0, 0], ["Cs", "4i", 0, 0, 0.1807], ["Ca", "4i", 0, 0, 0.4053], ["Br", "4i", 0, 0, 0.3052], ["Br", "4j", 0.5, 0, 0.0915], ["Cl", "2c", 0.5, 0.5, 0], ["Cl", "4j", 0.5, 0, 0.407]], "relaxed_in": "r²SCAN+rVV10", "starting_structure": "a calculated one from the Alexandria database"}, "ground_state": {"method": "r²SCAN+rVV10", "program": "our DFT code", "energy_above_hull_meV_per_atom": 8, "magnetic_order": "none"}, "notes_on_the_results": {"notes": ["The highest energy at which Cs 5p holds most of the states is −6.20 eV, and the next band begins 3.30 eV above that.", "The rest of the states lies in shells that aren't named, such as most elements' outer s, or in no orbital, as between the atoms. At the conduction-band bottom it is so large that the named shells are a poor description. Most metals' empty p shells aren't projected on, so their neighbours' counts and shares take in part of that weight."]}, "run_times": {"this_property": ["Our DFT code, r²SCAN+rVV10 single point with density of states, 2 runs (12 atoms, 5×5×5 k-mesh, 11×11×11 k-mesh for the density of states): 60 to 64 s each on 16 vCPUs (Intel Xeon).", "Of these, the runs added for the analysis of the shells (methods run: r²SCAN+rVV10) used 16 vCPU-minutes.", "Of these, the runs added for the analysis of the band edges (methods run: r²SCAN+rVV10) used 17 vCPU-minutes.", "A calculation may also rest on runs that weren't added for it."]}}